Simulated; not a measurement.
{"formula": "NiP", "space_group": "Cmc2_1", "property": "Bader charges", "method": {"name": "r²SCAN, with Bader's analysis of the density", "program": "our DFT code", "known_error": "In our tests on over 100 crystals, our DFT code's and VASP's mean charges of an element differed by 0.01 e in the median, and by about 0.3 e at most, in perchlorates, where our DFT code's match a calculation with all the electrons."}, "notes": ["A Bader charge is not an oxidation state: in a salt it's usually smaller, and in an alloy it also counts how the atoms share the space.", "Our own script averages the atoms' charges, and gives any maximum of the density on a bond between two like atoms of a non-metal or metalloid to those atoms.", "Electrons between the atoms, as in an electride, count as an atom's unless the density has a maximum there."], "values": {"mean_charges_e": {"Ni": 0.24, "P": -0.24}, "mean_basin_volumes_Å3": {"Ni": 10.0, "P": 14.4}}, "structure": {"cell": {"a": 10.098, "b": 5.89, "c": 4.941}, "sites": [["Ni", "4a", 0, 0.0527, 0], ["Ni", "8b", 0.1463, 0.4437, 0.0303], ["P", "4a", 0, 0.3115, 0.3423], ["P", "8b", 0.1602, 0.1876, 0.6934]], "relaxed_in": "r²SCAN", "starting_structure": "a calculated one from the Materials Project"}, "ground_state": {"method": "r²SCAN", "program": "our DFT code", "energy_above_hull_meV_per_atom": 45, "magnetic_order": "none"}, "notes_on_the_results": {"notes": ["The remaining notes are on the crystal's structure and ground state.", "Another structure of this formula, a measured one (COD 1537574) in space group Pbca, lies 28 meV per atom below the crystal."]}, "run_times": {"this_property": ["Our DFT code, r²SCAN single point with Bader charges (12 atoms, 600 k-points): 71 s on 4 vCPUs (AMD EPYC)."]}}